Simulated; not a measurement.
{"formula": "LaPd7Bi2", "space_group": "I4/mmm", "property": "electric field gradients and quadrupole couplings", "method": {"name": "r²SCAN", "program": "our DFT code", "known_error": "In our tests on 74 crystals, 83 quadrupole couplings of various elements lay typically 10% from the measured ones, and within 25% four times in five, though small ones can be far off."}, "notes": ["The gradients are for atoms at rest. Vzz is the tensor's principal value of largest size. A coupling is the size of eQVzz/h, for the isotope's tabulated quadrupole moment Q (Stone, IAEA, INDC(NDS)-0833, 2021, and for Bi arXiv:2503.19488). A site's number counts its element's sites in the structure's order. The gradients are calculated with harder PAW data than usual, which can change the gradients at elements other than Bi by about a tenth.", "Spin–orbit coupling is left out, which can move the gradients at and beside Bi. In our tests it moved some heavy elements' by next to nothing, and Bi's in Bi₂Se₃ by over half."], "caution": "Some of these results are doubtful; see the notes after them.", "values": {"sites": {"La": {"Vzz_1e21_V_per_m2": -4.65, "asymmetry": 0.0, "isotope": "139La", "quadrupole_coupling_size_MHz": 23.2, "highest_NQR_line_MHz": 4.96}, "Pd1": {"Vzz_1e21_V_per_m2": -14.1, "asymmetry": 0.0, "isotope": "105Pd", "quadrupole_coupling_size_MHz": 225, "highest_NQR_line_MHz": 67.5}, "Pd2": {"Vzz_1e21_V_per_m2": 3.21, "asymmetry": 0.0, "isotope": "105Pd", "quadrupole_coupling_size_MHz": 51.3, "highest_NQR_line_MHz": 15.4}, "Pd3": {"Vzz_1e21_V_per_m2": 6.15, "asymmetry": 0.73, "isotope": "105Pd", "quadrupole_coupling_size_MHz": 98.1, "highest_NQR_line_MHz": 27.1}, "Bi": {"Vzz_1e21_V_per_m2": -16.6, "asymmetry": 0.0, "Vzz_axis": "along c", "isotope": "209Bi", "quadrupole_coupling_size_MHz": 170, "highest_NQR_line_MHz": 28.3}}}, "structure": {"cell": {"a": 4.104, "c": 23.785}, "sites": [["La", "2a", 0, 0, 0], ["Pd", "2b", 0, 0, 0.5], ["Pd", "4d", 0, 0.5, 0.25], ["Pd", "8g", 0, 0.5, 0.0909], ["Bi", "4e", 0, 0, 0.3304]], "relaxed_in": "r²SCAN", "starting_structure": "a calculated one from the Alexandria database"}, "ground_state": {"method": "r²SCAN", "program": "our DFT code", "energy_above_hull_meV_per_atom": 90, "magnetic_order": "none"}, "notes_on_the_results": {"notes": ["By Löwdin's projections, Bi's p orbital along the axis of Vzz holds 1.13 electrons, and the two across it 1.05 each on average. These counts move charge from anions to cations, so they compare only between sites with like neighbours, and to about 0.03 electron. In our tests an imbalance of under 0.2 electron followed the gradient poorly.", "The gradient at Pd1, Pd2 and Pd3 is what is left of large parts that cancel. In our repeats of gradients over 0.3 × 10²¹ V/m² that passed our other checks, our DFT code's and VASP's sizes differed by over a quarter at 3 of 36 sites of Pd and 12 of 55 of Pt.", "At La, Pd1, Pd2 and Pd3, a coarser mesh of k-points may change the gradient by up to a quarter, or by 0.04 × 10²¹ V/m² where it is small."]}, "run_times": {"this_property": ["Our DFT code, r²SCAN single point with electric field gradients, 2 runs (10 atoms, 800 eV cutoff): 59 s (1,024 k-points) and 63 s (2,048 k-points) on 16 vCPUs (AMD EPYC).", "Our DFT code, r²SCAN single point (10 atoms, 576 k-points): 48 s on 4 vCPUs (Intel Xeon).", "Together these used 36 vCPU-minutes."]}}